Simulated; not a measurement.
{"formula": "Cs3(HPO4)(H2PO4)", "space_group": "Cm", "property": "refractive index and optical absorption", "method": {"name": "r²SCAN by independent particles, moved to HSE06's gap, without excitons, local fields, phonons or spin–orbit coupling", "program": "dft", "known_error": "In our tests on 54 crystals with direct gaps over 1.2 eV, it missed the refractive index measured below the gap by 3% on average, while Abbe numbers were about a quarter too high, and absorption near the edge was often only half the measured."}, "notes": ["The onsets share the error of HSE06's gap. In our tests on 19 crystals other than halides to which it gave over 6 eV, HSE06 missed the measured gap, mostly an edge of absorption, by 0.65 eV on average, and was usually too narrow.", "The remaining notes are on the crystal's structure and ground state.", "The gap in r²SCAN is typically 20 to 30% too narrow, by our tests."], "structure": {"cell": {"a": 11.197, "b": 6.379, "c": 7.787, "beta": 109.35}, "sites": [["Cs", "2a", 0, 0, 0], ["Cs", "2a", 0.2285, 0, 0.6188], ["Cs", "2a", 0.4668, 0, 0.2817], ["H", "2a", 0.7575, 0, 0.6194], ["H", "4b", 0.2274, 0.2994, 0.1009], ["P", "2a", 0.6339, 0, 0.8651], ["P", "2a", 0.8217, 0, 0.3794], ["O", "2a", 0.5089, 0, 0.8971], ["O", "2a", 0.6328, 0, 0.6709], ["O", "2a", 0.8397, 0, 0.5929], ["O", "2a", 0.9525, 0, 0.3636], ["O", "4b", 0.2162, 0.3015, 0.9623], ["O", "4b", 0.2447, 0.3018, 0.2976]], "relaxed_in": "r²SCAN", "starting_structure": "a guess, made by putting other elements into another crystal's structure, and relaxing or resizing it with learned potentials"}, "values": {"refractive_index_at_long_wavelengths": 1.57, "electronic_permittivity": 2.46, "refractive_index_at_589_nm": 1.58, "refractive_index_at_589_nm_by_polarisation": {"along b": 1.57, "at 40° from a": 1.57, "at 21° from c": 1.6}, "birefringence_at_long_wavelengths": 0.035, "birefringence_at_589_nm": 0.035, "abbe_number": 75, "onset_of_direct_absorption_at_1_per_μm_eV": 7.75, "onset_above_band_gap_eV": 1.19, "onset_of_direct_absorption_at_10_per_μm_eV": 8.34, "direct_absorption_at_589_nm_per_μm": 0, "efficiency_of_an_ideal_solar_cell_0.5_μm_thick_by_direct_absorption_percent": 0.0}, "ground_state": {"method": "r²SCAN", "program": "dft", "energy_above_hull_meV_per_atom": 0, "magnetic_order": "none"}, "notes_on_the_results": {"notes": ["Every transition is moved up by 1.03 eV, which makes the least direct gap 6.55 eV, as in HSE06. That is also its band gap.", "The transition across r²SCAN's least direct gap, at Γ, is forbidden or nearly so: its Kane energy 2|p|²/m is under 0.01 eV. The first transition at that point whose mean Kane energy is 1 eV or more lies 1.56 eV higher.", "Direct absorption that is under 1 per μm, but can still matter in a thick piece, begins at the least direct gap of 6.55 eV.", "Some polarisation reaches 1 per μm at 7.61 eV, and at 7.92 eV all of them do, a spread of 0.31 eV. The first polarisation lies at 25° from c and the last at 48° from a, 86° apart.", "Up to 14 eV, the mean ε₂, smoothed by 0.1 eV, has a peak of 2.1 at 10.3 eV."]}, "run_times": {"this_property": ["HSE06 single point with band energies (16 atoms, 3×3×3 k-mesh, bands at 5 k-points): 11 s on 16 vCPUs (AMD EPYC).", "r²SCAN single point with independent-particle optics (16 atoms, 72 k-points, 36-point k-mesh for the optics, 102 bands, k·p interpolation between the k-points): 72 s on 4 vCPUs (Intel Xeon).", "r²SCAN single point with independent-particle optics (16 atoms, 72 k-points, 1 k-point for the optics, 37 empty bands): 40 s on 4 vCPUs (Intel Xeon).", "Together these used 10 vCPU-minutes."]}}